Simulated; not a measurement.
{"formula": "KIn5S8", "space_group": "C2/m", "property": "Bader charges", "method": {"name": "r²SCAN, with Bader's analysis of the density", "program": "our DFT code", "known_error": "In our tests on over 100 crystals, our DFT code's and VASP's mean charges of an element differed by 0.01 e in the median, and by about 0.3 e at most, in perchlorates, where our DFT code's match a calculation with all the electrons."}, "notes": ["Sites are numbered by element in the order of the structure's list, and are given only where an element's atoms differ by 0.05 e or more.", "A Bader charge is not an oxidation state: in a salt it's usually smaller, and in an alloy it also counts how the atoms share the space.", "Our own script averages the atoms' charges, and gives any maximum of the density on a bond between two like atoms of a non-metal or metalloid to those atoms.", "The remaining notes are on the crystal's structure and ground state.", "The gap in r²SCAN is typically 20 to 30% too narrow, by our tests."], "values": {"mean_charges_e": {"K": 0.86, "In": 1.42, "S": -1.0}, "charges_of_unlike_sites_e": {"In1": 1.45, "In2": 1.39, "In3": 1.44, "S1": -0.97, "S2": -0.98, "S3": -1.0, "S4": -1.04}, "mean_basin_volumes_Å3": {"K": 23.5, "In": 15.9, "S": 29.1}}, "structure": {"cell": {"a": 19.099, "b": 3.878, "c": 9.316, "beta": 103.46}, "sites": [["K", "2a", 0, 0, 0], ["In", "2d", 0, 0.5, 0.5], ["In", "4i", 0.145, 0, 0.4091], ["In", "4i", 0.2129, 0, 0.8379], ["S", "4i", 0.0857, 0, 0.6241], ["S", "4i", 0.2618, 0, 0.3454], ["S", "4i", 0.3355, 0, 0.0251], ["S", "4i", 0.4315, 0, 0.7159]], "relaxed_in": "r²SCAN", "starting_structure": "a calculated one from the Materials Project"}, "ground_state": {"method": "r²SCAN", "program": "our DFT code", "energy_above_hull_meV_per_atom": 0, "magnetic_order": "none"}, "run_times": {"this_property": ["Our DFT code, r²SCAN single point with Bader charges (14 atoms, 144 k-points): 9 s on 16 vCPUs (AMD EPYC)."]}}